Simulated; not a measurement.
{"series": "Defects on a site of Si in fluorite-type CoSi2", "what_changes": "the guest", "about": "These values are gathered from the members' own records, and the series may have further members that aren't given here. A pair of members is compared in the methods that have both. The methods disagree on it if two put it in opposite orders, each by more than any stated margin, and it's otherwise too close to tell if one is within that margin. Signs are counted likewise. A percentage is null where the mean size is within the margin. Agreement between methods doesn't show that they're right.", "quantities": [{"quantity": "the relaxation volume, in Å³", "methods_and_checks": ["Plane-wave PAW DFT, from supercells' stresses, with each method on its own lattice. On about 4×4×4 k-points the main method (PBEsol, or RPBE in Fe, Co and Ni) missed 63 measured volumes of solutes and vacancies in elemental metals by just over 25% of their mean size on average, with every clear sign right, which narrowly fails a mark that was set beforehand. It was worst in iron and for both vacancies that were checked, whose contractions came out about twice the measured ones. No compound was checked. The series' departures from straight lines depend on the k-mesh, and are unsure."], "members": [{"member": "Al on a site of Si", "PBEsol": 3.0, "r²SCAN": 3.1, "RPBE": 3.4}, {"member": "As on a site of Si", "PBEsol": 2.7, "r²SCAN": 2.8, "RPBE": 3.3}, {"member": "B on a site of Si", "PBEsol": -5.6, "r²SCAN": -5.4, "RPBE": -5.8}, {"member": "C on a site of Si", "PBEsol": -6.6, "r²SCAN": -6.5, "RPBE": -6.6}, {"member": "Co on a site of Si", "PBEsol": -0.9, "r²SCAN": 0.3, "RPBE": 0.0}, {"member": "Ga on a site of Si", "PBEsol": 3.2, "r²SCAN": 3.4, "RPBE": 4.0}, {"member": "Ge on a site of Si", "PBEsol": 2.7, "r²SCAN": 2.8, "RPBE": 3.2}, {"member": "In on a site of Si", "PBEsol": 10.2, "r²SCAN": 10.6, "RPBE": 11.6}, {"member": "P on a site of Si", "PBEsol": -1.2, "r²SCAN": -1.1, "RPBE": -1.0}, {"member": "S on a site of Si", "PBEsol": -0.1, "r²SCAN": 0.3, "RPBE": 0.6}, {"member": "Sb on a site of Si", "PBEsol": 9.7, "r²SCAN": 9.9, "RPBE": 10.7}, {"member": "Sn on a site of Si", "PBEsol": 9.9, "r²SCAN": 10.2, "RPBE": 11.0}, {"member": "a vacancy of Si", "PBEsol": -5.1, "r²SCAN": -4.8, "RPBE": -4.8}], "agreement": {"margin": 0.7, "all methods": {"on_each_member's_sign": {"agree": 11, "disagree": 0, "too_close_to_tell": 2}, "on_each_pair's_order": {"agree": 66, "disagree": 0, "too_close_to_tell": 12}}, "r²SCAN against PBEsol": {"on_each_member's_sign": {"agree": 11, "disagree": 0, "too_close_to_tell": 2}, "on_each_pair's_order": {"agree": 66, "disagree": 0, "too_close_to_tell": 12}, "mean_difference": 0.285, "mean_absolute_difference_as_percent_of_the_mean_size": 6.1, "mean_absolute_difference_in_changes_between_members_as_percent_of_their_mean_size": 3.9}, "RPBE against PBEsol": {"on_each_member's_sign": {"agree": 11, "disagree": 0, "too_close_to_tell": 2}, "on_each_pair's_order": {"agree": 66, "disagree": 0, "too_close_to_tell": 12}, "mean_difference": 0.592, "mean_absolute_difference_as_percent_of_the_mean_size": 13.3, "mean_absolute_difference_in_changes_between_members_as_percent_of_their_mean_size": 8.1}}}]}